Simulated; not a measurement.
{"material": "amorphous Al₆₇Hf₃₃ oxide", "nominal_atomic_percent": {"Al": 25.14, "Hf": 12.38, "O": 62.48}, "how_its_cells_were_made": "The learned potential PET-MAD-S 1.6 cooled 6 melts of about 100 atoms (starting temperature 3900 to 4400 K) at 87 to 97 K/ps, with its pressure corrected to DFT's, to 45% of their starting temperature, and then to 300 K in a few ps. VASP, in r²SCAN+rVV10 without spin, then relaxed each glass's atoms and volume at 0 K. Springs kept the hot anions from pairing. So fast a quench leaves more disorder than a real glass has, and the composition may really crystallise or unmix.", "cell": "Number 6 of 6. One cell's values scatter about the glass's.", "atoms_in_the_cell": {"Al": 24, "Hf": 12, "O": 60}, "structure": {"method": "A learned potential's quench, last relaxed in r²SCAN+rVV10 by our DFT code.", "cubic_cell_side_angstrom": 10.401, "positions_angstrom": {"Al": [[5.6, 1.52, 9.96], [3.11, 2.17, 7.79], [1.62, 0.49, 5.47], [2.32, 0.89, 2.61], [5.26, 5.87, 2.59], [4.64, 6.19, 6.41], [2.96, 5.08, 8.83], [6.35, 8.52, 2.75], [9.89, 9.06, 6.36], [1.27, 4.22, 6.34], [2.28, 5.67, 4.34], [2.62, 0.76, 10.0], [8.87, 2.74, 5.58], [7.24, 7.89, 5.43], [1.26, 8.74, 3.59], [2.36, 8.15, 6.59], [0.35, 7.24, 8.83], [5.25, 1.16, 2.82], [9.32, 7.5, 1.53], [6.45, 3.66, 1.41], [10.06, 6.69, 4.51], [3.79, 8.8, 1.57], [9.04, 2.01, 0.4], [3.17, 7.98, 9.54]], "Hf": [[9.52, 0.51, 2.85], [6.17, 3.98, 7.76], [7.27, 5.04, 4.64], [5.59, 8.94, 8.11], [9.9, 4.23, 2.39], [4.22, 2.86, 5.1], [8.15, 9.54, 10.2], [6.48, 6.71, 10.33], [9.03, 4.91, 9.69], [7.11, 0.43, 5.67], [2.19, 5.59, 1.45], [10.14, 1.61, 7.98]], "O": [[6.34, 6.83, 3.8], [9.9, 8.1, 10.18], [8.88, 3.89, 4.15], [1.69, 1.2, 8.53], [7.66, 8.42, 1.49], [0.67, 8.21, 7.37], [1.98, 1.36, 1.03], [8.14, 9.11, 6.5], [8.31, 1.54, 6.92], [10.18, 8.45, 4.76], [7.6, 3.87, 6.31], [5.66, 5.14, 0.91], [0.03, 2.99, 6.39], [5.2, 9.88, 2.34], [5.66, 2.06, 1.32], [10.19, 9.03, 2.33], [8.31, 6.23, 0.64], [6.2, 4.26, 3.08], [1.0, 0.76, 3.82], [1.31, 4.46, 3.01], [6.53, 2.8, 9.28], [3.1, 6.73, 5.79], [2.74, 7.43, 0.87], [7.14, 5.36, 8.92], [2.19, 3.83, 7.84], [5.61, 0.01, 6.82], [3.65, 1.78, 3.35], [0.25, 5.21, 0.71], [3.06, 4.58, 0.07], [9.36, 6.27, 2.92], [0.2, 0.26, 6.47], [4.71, 2.73, 7.05], [2.59, 9.52, 2.65], [3.61, 5.58, 3.04], [9.99, 5.79, 8.3], [3.98, 1.66, 9.31], [2.69, 4.12, 5.22], [7.03, 9.24, 4.25], [10.08, 2.2, 1.9], [5.19, 7.53, 1.73], [2.79, 1.62, 6.06], [6.3, 10.34, 9.63], [1.43, 7.0, 3.45], [9.35, 0.57, 9.51], [5.92, 1.64, 4.42], [3.39, 9.6, 10.35], [9.68, 3.01, 9.41], [5.39, 4.81, 5.57], [3.46, 8.72, 7.83], [0.7, 5.62, 5.47], [2.18, 9.25, 5.23], [4.86, 7.52, 9.47], [8.41, 6.57, 5.38], [8.19, 0.65, 1.31], [4.5, 5.32, 7.96], [7.3, 8.14, 9.02], [2.09, 6.68, 8.89], [8.67, 1.28, 4.44], [8.17, 3.55, 1.01], [5.86, 7.49, 6.54]]}}, "density": {"method": "The volume that VASP's r²SCAN+rVV10 gave after the learned potential's quench.", "known_error": "It was 4% from the measured density (root mean square) in 45 oxide glasses and dense films.", "g_per_cm3": 5.53}, "thermal_conductivity": {"method": "Calculated by the harmonic theory of Allen and Feldman, in r²SCAN+rVV10 without spin, by our plane-wave PAW DFT code. That relaxed the cell's atoms again at its volume, to 0.003 eV/Å, and found its force constants by perturbation theory, at 500 eV and Γ. They were interpolated to 4×4×4 wavevectors, with the long-ranged forces of the Born charges. A mode's diffusivity sums its couplings to the others by the heat flux, and we gave that sum's delta function a Gaussian's standard deviation of 1.5 meV, which is four spacings of the lower half of the modes. The modes have Bose–Einstein statistics, and the structure is frozen at every temperature. Anharmonicity, the long free paths of sound waves, any electrons' heat and a film's interfaces are left out.", "known_error": "It usually reads low, and it failed its check on films. For about 55 bulk oxide glasses at room temperature, it gave a median 0.8 of the measured value, and 0.65 to 1.1 for eight in ten. About a quarter of those were measured as diffusivities, which we multiplied by our own heat capacities. For 19 oxide and nitride films the median was 0.8 too, but that range was 0.5 to 1.6, and it predicted the changes between one laboratory's films no better than assuming none. In–Zn and In–Ga–Zn oxides read 0.45 to 0.75, and no oxide of Hf or Zr could be checked. Other temperatures are nearly unchecked, and the cold values can be much lower still, as Si₃N₄'s was at 100 K.", "at_300_k_w_per_m_k": 0.946, "along_x_y_and_z_at_300_k_w_per_m_k": [0.904, 0.969, 0.966], "by_temperature_w_per_m_k": {"100 K": 0.375, "150 K": 0.573, "200 K": 0.732, "250 K": 0.854, "300 K": 0.946, "400 K": 1.07, "500 K": 1.14, "600 K": 1.18}}, "dielectric_response": {"method": "Perturbation theory in r²SCAN+rVV10 by our DFT code, on a shifted 2×2×2 mesh, with the ions' part from the harmonic modes at Γ. One soft mode can dominate that part in a cell.", "known_error": "These weren't themselves checked against measurements. In 356 oxide cells both constants were a median 2% above those of a method in VASP, whose static constant erred by about 25% against measured oxides. That one was 1.6 to 1.8 times too high for five of nine films with much La or Zr, and only 0.4 to 0.6 of the four highest measured constants, those of Nb₂O₅, SrTa₂O₆, LaLuO₃ and a bismuth borate.", "electronic_dielectric_constant": 3.29, "static_dielectric_constant": 11.4, "mean_born_charges_e": {"Al": 2.86, "Hf": 4.67, "O": -2.08}}, "run_times": ["r²SCAN+rVV10 relaxation, perturbation theory with a field and Allen–Feldman sums in our DFT code (96 atoms): 428 s on 16 vCPUs (AMD EPYC)."]}